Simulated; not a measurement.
{"formula": "BaGa2As2", "space_group": "P2_1/c", "property": "point defect", "of": {"defect": "P on As's site", "site": ["As", "4e", 0.2881, 0.1106, 0.9695]}, "method": {"name": "HSE06 supercell at one k-point, with the atoms held where r²SCAN+rVV10 left them after a search in PBEsol, and corrected for its size", "program": "VASP 6.6.1, with our DFT code for the band gap and the permittivities, and pydefect 0.10.1 for the correction", "known_error": "This sort of defect wasn't checked systematically, but donors' levels deeper than 0.1 eV were 0.3 eV from measured ones on average, and anion vacancies' 0.5 eV."}, "notes": ["Charges from +2 to −2 were calculated, in a supercell of 60 atoms whose images lie 9.9 Å apart. There, at one mean-value k-point, away from Γ, VASP relaxed 19 defect structures with PBEsol, and then, with r²SCAN+rVV10, the best at each charge that the defect held. A relaxation stops, often at its first step in the second functional, once it is predicted to gain under 4 meV more in the first or 8 meV in the second, and that gain is counted. One that runs out of steps may have up to 50 meV left. The size correction (after Kumagai and Oba) uses a static permittivity of 18 to 21 by axis. Of two sites it is on the one that is lowest at a charge of 0, by 0.02 eV in PBEsol. Its other charges were started only there, and on another site its levels may differ.", "An electron that might trap itself beside it wasn't sought. Only the nearest neighbours are listed, so longer bonds may be left out.", "The remaining notes are on the crystal's structure and ground state.", "The gap in r²SCAN+rVV10 is typically 20 to 30% too narrow, by our tests."], "caution": "The crystal's structure or ground state is in some doubt; see the notes after the results.", "structure": {"cell": {"a": 7.475, "b": 9.888, "c": 7.627, "beta": 115.39}, "sites": [["Ba", "4e", 0.0867, 0.1009, 0.2808], ["Ga", "4e", 0.4378, 0.0137, 0.7593], ["Ga", "4e", 0.4446, 0.7101, 0.8691], ["As", "4e", 0.2351, 0.6805, 0.0488], ["As", "4e", 0.2881, 0.1106, 0.9695]], "relaxed_in": "r²SCAN+rVV10", "starting_structure": "a measured one from the Crystallography Open Database"}, "values": {"host_band_gap_eV": 1.73, "stable_charges": [0], "transition_levels": []}, "ground_state": {"method": "r²SCAN+rVV10", "program": "our DFT code", "energy_above_hull_meV_per_atom": 0, "magnetic_order": "none"}, "notes_on_the_results": {"notes": ["VASP then ran HSE06 on three of the defect's structures and on the perfect cell, with the atoms held. Those are the states that were stable in r²SCAN or might become so, and the hybrid hasn't tested any other charge. The valence-band top is the perfect cell's highest level, moved by r²SCAN's step from its k-point to the true top, and the gap of 1.7 eV is HSE06's by our DFT code.", "The defect is neutral at every Fermi level, with no level found in the gap. No positive state was found to be stable in the gap. No negative state was found to be stable in the gap (though the crossing (0/−1) lies only 0.18 eV inside the conduction band).", "Counting from the valence-band top, the study from r²SCAN+rVV10's energies, in the same gap, has no level in the gap.", "At a charge of 0, it has 3 Ga at 2.42 to 2.47 Å, where As had 3 Ga at 2.51 to 2.56 Å.", "The remaining notes are on the crystal's structure and ground state.", "Learned potentials relaxed some other structures of this formula and put them higher, and DFT didn't calculate them, so one may still be lower."]}, "run_times": {"this_property": ["Our DFT code, r²SCAN single point, 2 runs (20 atoms): 14 s (3×3×3 k-mesh) and 37 s (90 k-points) on 4 vCPUs.", "Our DFT code, r²SCAN single point with band energies, 4 runs (20 atoms): from 20 s (3×3×3 k-mesh, bands at 26 k-points) to 63 s (3×3×3 k-mesh, bands at 44 k-points) on 4 vCPUs, summing to 2.4 min.", "Our DFT code, r²SCAN single point with band energies, 2 runs (20 atoms, 3×3×3 k-mesh): 9 s (bands at 17 k-points) and 13 s (bands at 44 k-points) on 16 vCPUs (AMD EPYC).", "Our DFT code, HSE06 single point with band energies (20 atoms, 3×3×3 k-mesh, bands at 4 k-points): 3.0 min on 32 vCPUs (AMD EPYC).", "Our DFT code, r²SCAN DFPT Γ-point phonons, permittivity and Born charges with their ground state (20 atoms, 45 k-points, 144-point k-mesh for the density and further k-points of its own for the field's response): 14 s on one H100 GPU.", "pydefect, finite-size charge corrections, 19 runs: 2 to 3 s each on 4 vCPUs (AMD EPYC), summing to 50 s.", "Its runs, timed or not, include those on the perfect crystal, and the semilocal search for the defect's structures."]}}